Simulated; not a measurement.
{"formula": "GaSb", "space_group": "F-43m", "property": "point defect", "of": {"defect": "Sn on Sb's site"}, "method": {"name": "r²SCAN+rVV10 supercell at one k-point, searched from several starting structures in PBEsol, corrected for its size, and set against HSE06's band edges, with the energies of the states that are stable or nearly so from a larger supercell of 128 atoms", "program": "VASP 6.6.1, with our DFT code for the band edges and the permittivity, and pydefect 0.10.1 for the correction", "known_error": "Twenty-four acceptors' levels were 0.26 eV from measured ones on average, and mostly too deep; formation energies were 0.5 eV off for Schottky and Frenkel pairs, nearly all in halides, and a like calculation of neutral oxygen vacancies was 0.8 eV off; those tests had no larger supercell, with which 21 acceptors' error fell from 0.22 to 0.16 eV."}, "notes": ["Only the nearest neighbours are listed, so longer bonds may be left out.", "The remaining notes are on the crystal's structure and ground state.", "Without spin–orbit coupling, a narrow gap in r²SCAN+rVV10 of a compound of Sb, Te, Hg or Tl can be too wide as well as too narrow.", "With spin–orbit coupling a gap in r²SCAN+rVV10 is usually too narrow, so it needn't be nearer the real one than the gap without."], "structure": {"cell": {"a": 6.104}, "sites": [["Ga", "4a", 0, 0, 0], ["Sb", "4c", 0.25, 0.25, 0.25]], "relaxed_in": "r²SCAN+rVV10", "starting_structure": "a calculated one from the Materials Project"}, "values": {"host_band_gap_eV": 0.87, "stable_charges": [0, -1], "transition_levels": [{"charges": "0/-1", "above_valence_band_eV": 0.02, "below_conduction_band_eV": 0.86, "kind": "shallow acceptor"}], "formation_energy_with_fermi_level_at_valence_band_top_eV": {"0": 0.49, "-1": 0.51}, "formation_energy_with_fermi_level_in_mid_gap_eV": 0.07, "growth_for_these_energies": {"favours_the_defect": "most", "chemical_potentials_from_elements_at_0_K_eV": {"Sn": 0.0, "Sb": -0.41}, "in_equilibrium_with": ["elemental Ga", "elemental Sn"]}}, "ground_state": {"method": "r²SCAN+rVV10", "program": "our DFT code", "energy_above_hull_meV_per_atom": 0, "magnetic_order": "none"}, "notes_on_the_results": {"notes": ["Charges from +1 to −1 were calculated, in a supercell of 54 atoms whose images lie 12.9 Å apart. There, at one mean-value k-point, away from Γ, VASP relaxed six defect structures with PBEsol, and then, with r²SCAN+rVV10, the best at each charge that the defect held. A relaxation stops, often at its first step in the second functional, once it is predicted to gain under 4 meV more in the first or 8 meV in the second, and that gain is counted. One that runs out of steps may have up to 50 meV left. The size correction (after Kumagai and Oba) uses a static permittivity of 16.2. Across a direct gap of only 0.52 eV that permittivity may be too large, and so the correction too small.", "Aligned by the mean electrostatic potential, HSE06's valence-band top lies 0.14 eV below r²SCAN+rVV10's, and its conduction-band bottom 0.23 eV above r²SCAN+rVV10's, whose gap is 0.50 eV with the supercell's settings. These values leave out spin–orbit coupling, which narrows the ground state's gap by 0.22 eV. Unless it is said below, a deep level stays put while those edges move, so its depth changes by that edge's shift.", "With r²SCAN+rVV10, VASP also relaxed the states that are stable or nearly so in a larger supercell, of 128 atoms whose images lie 17.3 Å apart, and corrected them likewise. That changed their energies by 0.00 eV at −1. The results include those changes, while the structures and any other state's energy are the first cell's. Counting from the valence-band top, the first cell alone gave (0/−1) shallow, about 0.016 eV from the valence-band top by a hydrogen-like model.", "The level (0/−1) is shallow: no deeper state of its hole was found by a search that began in PBEsol, and a hydrogen-like model with a calculated band mass of 0.31 free-electron masses binds it by roughly 0.016 eV.", "At a charge of −1, it has 4 Ga at 2.58 Å, where Sb had 4 Ga at 2.64 Å.", "With the Fermi level less than 0.36 eV below the conduction-band bottom its energy is below zero, so it would form until it had pushed the Fermi level back."]}, "run_times": {"this_property": ["Our DFT code, r²SCAN single point, 2 runs (2 atoms): 3 s (6×6×6 k-mesh) and 4 s (9×9×9 k-mesh) on 4 vCPUs (AMD EPYC).", "Our DFT code, r²SCAN single point with band energies, 3 runs (2 atoms, 7×7×7 k-mesh): from 3 s (bands at 9 k-points) to 5 s (bands at 83 k-points) on 4 vCPUs (AMD EPYC), summing to 12 s.", "Our DFT code, HSE06 single point with band energies (2 atoms, 7×7×7 k-mesh, bands at 3 k-points): 19 s on 16 vCPUs (AMD EPYC).", "Our DFT code, r²SCAN DFPT Γ-point phonons, permittivity and Born charges with their ground state (2 atoms, 9×9×9 k-mesh, 9×9×9 k-mesh for the density and further k-points of its own for the field's response): 13 s on 4 vCPUs (AMD EPYC).", "pydefect, finite-size charge corrections, 6 runs: 2 to 3 s each on 4 vCPUs, summing to 13 s.", "Its runs, timed or not, include those on the perfect crystal, and any on an element, but not those behind its hull of competing phases."]}}